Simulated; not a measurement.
{"formula": "Eu2TeI2", "space_group": "R-3m", "property": "orbital make-up of the electronic states", "method": {"name": "r²SCAN+rVV10, with Löwdin's projections of the states", "program": "our DFT code", "known_error": "In our tests on 61 crystals, our DFT code and VASP agreed within 0.05 eV on a centre and 1 point on a share nine times in ten, but another choice of orbitals often changes a share by 10 to 60% of itself, and typically moves a centre by 0.1 eV, or by 0.3 for an early metal's d and 0.7 for a metal's p."}, "notes": ["Our DFT code projects the states on free atoms' orbitals, made orthogonal by Löwdin's method, and our own script averages over energy, so counts and shares are approximate.", "A shell's centre is the mean energy of the middle 80% of its filled states, over all its element's atoms, and its marks are the means around their 10% and 90% points. Its count includes its share of the bonds, so a formally empty shell has one too.", "Energies are from the valence-band top, and states are counted down to −12 eV, or −17 for Eu 5d, Te 5s, Te 5p and I 5p. A shell may have gaps between its marks, so its centre is a mean and needn't be a level. Weight in a distant band can pull a mark far out, and the centre too.", "The shares of the highest filled and the lowest empty state are means over any states that are degenerate with them. Those within 0.3 eV can differ, since a flatter band nearby can outweigh that state.", "The rest of the states lies in shells that aren't named, such as most elements' outer s, or in no orbital, as between the atoms. Most metals' empty p shells aren't projected on, so their neighbours' counts and shares take in part of that weight.", "The d shell of Eu is wide enough to take in part of the neighbours' states, so its weight in the filled states can be too high.", "These states are calculated without spin–orbit coupling, which would split Eu 4f, I 5p and Te 5p, and could mix or swap the make-up of the band edges.", "The remaining notes are on the crystal's structure and ground state.", "r²SCAN can make the volume of a compound of divalent Eu 5% too small.", "r²SCAN puts europium's filled 4f states too high, so the real gap may be much wider than r²SCAN's.", "The ground state's two gaps alone don't show whether spin–orbit coupling has inverted the bands.", "With spin–orbit coupling a gap in r²SCAN+rVV10 is usually too narrow, unless the bands are inverted, so it needn't be nearer the real one than the gap without.", "r²SCAN+rVV10 can choose the wrong magnetic order, or give one to a crystal that really has none."], "caution": "The crystal's structure or ground state is in some doubt; see the notes after the results.", "values": {"filled_shells": {"Eu 5d": {"electrons_per_atom": 1.3, "centre_eV": null, "lower_mark_eV": null, "upper_mark_eV": -2.5}, "Eu 4f": {"electrons_per_atom": 7.0, "centre_eV": -0.22, "lower_mark_eV": -0.3, "upper_mark_eV": -0.1}, "Te 5s": {"electrons_per_atom": 1.6, "centre_eV": -11.68, "lower_mark_eV": -11.8, "upper_mark_eV": -11.6}, "Te 5p": {"electrons_per_atom": 4.6, "centre_eV": -3.23, "lower_mark_eV": -4.4, "upper_mark_eV": -2.6}, "I 5p": {"electrons_per_atom": 5.3, "centre_eV": -3.82, "lower_mark_eV": -4.6, "upper_mark_eV": -3.1}}, "shares_within_0.3_eV_of_the_valence_band_top_percent": {"Eu 4f": 98, "Eu 5d": 1}, "shares_within_0.3_eV_of_the_conduction_band_bottom_percent": {"Eu 5d": 79, "Eu 4f": 8, "I 5p": 7, "Te 5p": 1, "the rest": 4}, "shares_of_the_highest_filled_state_percent": {"Eu 4f": 90, "Te 5p": 5, "I 5p": 4, "Eu 5d": 1}, "shares_of_the_lowest_empty_state_percent": {"Eu 5d": 80, "Eu 4f": 8, "I 5p": 7, "the rest": 5}, "other_spins_edge_below_the_valence_band_top_eV": 2.27, "other_spins_edge_above_the_conduction_band_bottom_eV": 0.46, "top_and_bottom_have_opposite_spins": false}, "structure": {"cell": {"a": 4.619, "c": 32.3}, "sites": [["Eu", "6c", 0, 0, 0.3918], ["Te", "3a", 0, 0, 0], ["I", "6c", 0, 0, 0.2184]], "relaxed_in": "r²SCAN+rVV10", "starting_structure": "a calculated one from the Alexandria database"}, "ground_state": {"method": "r²SCAN+rVV10", "program": "our DFT code", "energy_above_hull_meV_per_atom": 9, "magnetic_order": "ferromagnetic", "kind_of_order_is_decided_in_this_method": false}, "notes_on_the_results": {"notes": ["Part of Eu 5d lies far down, among the s bands, which pull its lower mark down to −12.8 eV, and can pull its centre too, which comes out at −4.70 eV, so neither is given as a value.", "The remaining notes are on the crystal's structure and ground state.", "The magnetic order is undecided, since the lowest states are too close to rank with confidence."]}, "run_times": {"this_property": ["Our DFT code, r²SCAN+rVV10 single point with density of states (5 atoms, 8×8×8 k-mesh, 14×14×14 k-mesh for the density of states, spin-polarised): 64 s on 16 vCPUs (Intel Xeon)."]}}